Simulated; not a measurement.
{"formula": "Sc6CP2", "space_group": "P2_1/c", "property": "plasma frequency and Fermi velocity", "method": {"name": "r²SCAN", "program": "The DFT code and BoltzTraP2 26.3.1", "known_error": "In our tests on 28 metals, its plasma frequencies missed the measured ones by 13% in the median and were mostly too high, most of all in the magnets Fe and FeSn, at 1.7 and 2.6 times the measured."}, "notes": ["BoltzTraP2 interpolated the bands from 1239 irreducible k-points. The sums over the Fermi surface are at 300 K, without spin–orbit coupling. The plasma frequency is Drude's, unscreened. All electrons are taken to have one mean free path λ, which isn't calculated. Correlations that make electrons heavier are left out.", "These are the figures of the magnetic order that is given, and can change much with that order."], "caution": "The crystal's structure or ground state is in some doubt; see the notes after the results.", "structure": {"cell": {"a": 5.788, "b": 6.826, "c": 10.107, "beta": 122.73}, "sites": [["Sc", "4e", 0.118, 0.0332, 0.2496], ["Sc", "4e", 0.2011, 0.6965, 0.0552], ["Sc", "4e", 0.3786, 0.1693, 0.0543], ["C", "2a", 0, 0, 0], ["P", "4e", 0.3148, 0.1167, 0.7528]], "relaxed_in": "r²SCAN", "starting_structure": "a calculated one from the Alexandria database"}, "values": {"plasma_frequency_eV": 1.38, "rms_fermi_velocity_1e5_m_per_s": 1.65, "resistivity_times_mean_free_path_1e-16_ohm_m2": 47.1, "lowest_plasma_frequency_eV": 1.21, "highest_plasma_frequency_eV": 1.47, "resistivity_times_mean_free_path_along_best_axis_1e-16_ohm_m2": 38.9, "resistivity_times_mean_free_path_along_worst_axis_1e-16_ohm_m2": 61.5, "spin_polarisation_of_current_percent": 21}, "ground_state": {"method": "r²SCAN", "program": "dft", "energy_above_hull_meV_per_atom": 0, "magnetic_order": "ferromagnetic", "kind_of_order_is_decided_in_this_method": false}, "notes_on_the_results": {"notes": ["The plasma frequency is 1.47 eV at 12° from a, 1.44 along b and 1.21 at 12° from the normal to the ab plane, with a root mean square of 1.38.", "The resistivity times λ is 38.9 × 10⁻¹⁶ Ω m² at 11° from a, 46.0 along b and 61.5 at 11° from the normal to the ab plane, with a harmonic mean of 47.1.", "The mean plasma frequency is 1.07 eV for the majority spin and 0.86 eV for the minority spin, which add in squares. In these sums the two spins have 0.27 and 0.23 states per eV and atom, with root-mean-square velocities of 1.76 and 1.53 × 10⁵ m/s. With one relaxation time, the current's spin polarisation is 21%, in favour of the majority spin.", "The remaining notes are on the crystal's structure and ground state.", "DFT often gives a metal weak moments that the real one lacks, so this one's may not be real."]}, "run_times": {"this_property": ["r²SCAN single point with band energies, 8 runs (18 atoms, 280 k-points, spin-polarised): from 66 s (bands at 74 k-points) to 1.9 min (bands at 320 k-points) on 16 vCPUs (AMD EPYC), summing to 12 min.", "BoltzTraP2, band interpolation and Boltzmann transport, 4 runs (18 atoms, 18 bands): from 4 s (74 irreducible k-points) to 12 s (1,239 irreducible k-points) on 4 vCPUs (AMD EPYC), summing to 26 s.", "Together these used 3.3 vCPU-hours."]}}